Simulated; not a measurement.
{"formula": "ZrRhCuGa", "space_group": "F-43m", "property": "relaxed structure and formation energy", "method": {"name": "r²SCAN", "program": "dft", "known_error": "On alloys and other crystals with few anions or none in our tests, it missed measured formation enthalpies by 0.05 eV per atom and volumes by 1.5% on average. Its competing phases and elements may have used any of our builds. Put on one zero, their energies agreed within 0.13 meV per atom in nine of ten, but about one magnetic run in fifty ended in another state."}, "notes": ["A learned potential took the relaxation's first steps, and DFT finished it. No distortion of lower symmetry was looked for, except any that an order of spins or orbitals brings, so the crystal may be unstable against one.", "The hull is built from a list of measured and predicted phases of these elements, in the same method. Most of those were relaxed by a learned potential and then loosely by DFT, which in a few left the potential's cell as it was.", "In our tests the cohesive energies of 22 transition metals missed by 0.4 eV per atom on average, and a compound carries its elements' errors in proportion.", "The states at the Fermi level are averaged over about 0.1 eV.", "The formation energy is relative to ω-Zr (lower in r²SCAN than its usual form), fcc Rh, fcc Cu and α-Ga.", "Our list of phases has no other structure of this formula, so none was compared."], "structure": {"cell": {"a": 6.261}, "sites": [["Zr", "4a", 0, 0, 0], ["Rh", "4c", 0.25, 0.25, 0.25], ["Cu", "4d", 0.75, 0.75, 0.75], ["Ga", "4b", 0.5, 0.5, 0.5]], "relaxed_in": "r²SCAN", "before_relaxation": {"source": "a calculated one from the Open Quantum Materials Database", "space_group": "F-43m", "cell": {"a": 6.31}, "sites": [["Zr", "4a", 0, 0, 0], ["Rh", "4c", 0.25, 0.25, 0.25], ["Cu", "4d", 0.75, 0.75, 0.75], ["Ga", "4b", 0.5, 0.5, 0.5]]}}, "values": {"formation_energy_eV_per_atom": -0.57, "energy_above_hull_meV_per_atom": 105, "cohesive_energy_eV_per_atom": 5.04, "band_gap_eV": 0.0, "states_at_fermi_level_per_eV_per_atom": 0.64, "unenhanced_sommerfeld_coefficient_mJ_per_K2_per_mol_of_atoms": 1.51, "density_g_per_cm3": 8.86, "volume_Å3_per_atom": 15.34, "magnetic_order": "none", "dimensions_of_bonding": 3, "is_polar": false, "nearest_neighbours_Å": {"Rh–Ga": 2.71, "Zr–Cu": 2.71, "Zr–Rh": 2.71}, "neighbours": {"Zr": "4 Cu at 2.71 Å, 4 Rh at 2.71 Å and 6 Ga at 3.13 Å", "Rh": "4 Zr at 2.71 Å, 4 Ga at 2.71 Å and 6 Cu at 3.13 Å", "Cu": "4 Zr at 2.71 Å, 4 Ga at 2.71 Å and 6 Rh at 3.13 Å", "Ga": "4 Rh at 2.71 Å, 4 Cu at 2.71 Å and 6 Zr at 3.13 Å"}, "lowest_mixture_of_other_formulas": [{"formula": "ZrRhGa", "space_group": "P-62m", "share_of_atoms": 0.75, "formation_energy_eV_per_atom": -0.9, "structure_is_from": "the Materials Project"}, {"formula": "Cu", "share_of_atoms": 0.25}], "energy_above_that_mixture_meV_per_atom": 105}, "notes_on_the_results": {"notes": ["No lower state came from starting with parallel or opposed spins."]}, "run_times": {"relaxation_and_ground_state": ["The learned potential PET-MAD, first guess at the structure, which DFT may not use (4 atoms): 16 s on 4 vCPUs (AMD EPYC).", "r²SCAN single point, 7 runs: from 7 s (4 atoms, 8×8×8 k-mesh, light settings) to 31 s (8 atoms, 256 k-points, spin-polarised, light settings) on 4 vCPUs (Intel Xeon), summing to 1.7 min.", "r²SCAN relaxation, 2 runs (4 atoms, 4 steps): 14 s (9×9×9 k-mesh) and 23 s (15×15×15 k-mesh) on 4 vCPUs (Intel Xeon).", "r²SCAN single point with band energies (4 atoms, 9×9×9 k-mesh, bands at 132 k-points): 14 s on 4 vCPUs (Intel Xeon).", "Together these used 11 vCPU-minutes."]}}